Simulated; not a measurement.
{"formula": "Ga2GeO5", "space_group": "Pnnm", "property": "infrared spectrum", "method": {"name": "r²SCAN, from the harmonic vibrations at Γ and the Born charges", "program": "dft", "known_error": "In our tests of r²SCAN on 200 measured infrared and Raman lines of 41 crystals, half of the frequencies were within 1.6% and nine in ten within 7%, soft ones worst, but no intensity was compared with a measurement."}, "notes": ["By symmetry, the optical modes are 14Ag + 14B1g + 10B2g + 10B3g, seen in Raman spectra alone; 8B1u + 14B2u + 14B3u, seen in infrared spectra alone; and 9Au, seen in neither.", "The lines are at their harmonic, transverse frequencies. Stability away from Γ wasn't calculated. Only some are described one by one, mostly the strongest. Intensities are areas, averaged over directions and for a mole of the formula as it's written. A relative one has the largest as 100, and is null where symmetry forbids the line. Brackets give the direction of the field that is absorbed. Only the main shares of the kinetic energy are given. A line with no motion named may still stretch bonds.", "The remaining notes are on the crystal's structure and ground state.", "The gap in r²SCAN is typically 20 to 30% too narrow, by our tests."], "caution": "Some of these results are doubtful; see the notes after them.", "values": {"infrared_active_lines": 36, "strongest_line_cm-1": 466, "its_intensity_km_per_mol": 739, "total_intensity_km_per_mol": 5120, "highest_polar_longitudinal_frequency_cm-1": 864, "lines": [{"frequency_cm-1": 24, "symmetry": "B3g", "relative_intensity": null, "raman_active": true, "kinetic_energy": "O 80%, Ge 16%"}, {"frequency_cm-1": 304, "symmetry": "B3u (∥ a)", "relative_intensity": 66, "raman_active": false, "kinetic_energy": "O 71%, Ga 28%"}, {"frequency_cm-1": 350, "symmetry": "B2u (∥ b)", "relative_intensity": 41, "raman_active": false, "kinetic_energy": "O 69%, Ge 22%"}, {"frequency_cm-1": 466, "symmetry": "B1u (∥ c)", "relative_intensity": 100, "raman_active": false, "kinetic_energy": "O 78%, Ga 20%"}, {"frequency_cm-1": 512, "symmetry": "B2u (∥ b)", "relative_intensity": 58, "raman_active": false, "kinetic_energy": "O 85%"}, {"frequency_cm-1": 553, "symmetry": "B2u (∥ b)", "relative_intensity": 41, "raman_active": false, "kinetic_energy": "O 88%"}, {"frequency_cm-1": 701, "symmetry": "B3u (∥ a)", "relative_intensity": 60, "raman_active": false, "kinetic_energy": "O 88%", "motion": "stretches Ge–O"}, {"frequency_cm-1": 755, "symmetry": "B1u (∥ c)", "relative_intensity": 87, "raman_active": false, "kinetic_energy": "O 87%", "motion": "stretches Ge–O"}, {"frequency_cm-1": 796, "symmetry": "B2u (∥ b)", "relative_intensity": 59, "raman_active": false, "kinetic_energy": "O 88%", "motion": "stretches Ge–O"}, {"frequency_cm-1": 947, "symmetry": "B1g", "relative_intensity": null, "raman_active": true, "kinetic_energy": "O 92%", "motion": "stretches Ge–O"}], "all_absorbing_lines_cm-1": [103, 116, 123, 148, 153, 183, 188, 194, 222, 254, 271, 274, 279, 298, 304, 324, 350, 360, 376, 387, 433, 466, 504, 512, 553, 575, 610, 651, 670, 700, 701, 755, 782, 796, 821, 824], "their_relative_intensities": [0, 0, 2, 3, 1, 0, 15, 9, 7, 0, 1, 26, 3, 1, 66, 21, 41, 8, 1, 6, 10, 100, 9, 58, 41, 38, 0, 2, 8, 0, 60, 87, 9, 59, 0, 1]}, "structure": {"cell": {"a": 8.12, "b": 8.286, "c": 5.842}, "sites": [["Ga", "4e", 0, 0, 0.2437], ["Ga", "4g", 0.1304, 0.3601, 0], ["Ge", "4g", 0.2464, 0.7511, 0], ["O", "4g", 0.0741, 0.1367, 0], ["O", "4g", 0.1003, 0.5983, 0], ["O", "4g", 0.4309, 0.638, 0], ["O", "8h", 0.2289, 0.8732, 0.2439]], "relaxed_in": "r²SCAN", "starting_structure": "a calculated one from the Materials Cloud three-dimensional crystals database, as copied in the data set Massive Atomic Diversity"}, "ground_state": {"method": "r²SCAN", "program": "dft", "energy_above_hull_meV_per_atom": 14, "magnetic_order": "none"}, "notes_on_the_results": {"notes": ["The second strongest line, at 755 cm⁻¹, is 87% as strong as the strongest, so a small error could make them change places.", "The Born charges, as means over directions and each element's atoms, are 3.20 for Ga, 3.34 for Ge and −1.95 for O.", "The lowest vibration at Γ, at 24 cm⁻¹, is too near zero to tell whether the crystal would distort."]}, "run_times": {"this_property": ["r²SCAN DFPT Γ-point phonons, permittivity and Born charges with their ground state (32 atoms, 24 k-points, 96-point k-mesh for the field's response in a reduced basis): 6.8 min on 16 vCPUs (AMD EPYC)."]}}